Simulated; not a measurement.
{"material": "W(110) on TaN(10−11) (ε-TaN structure)", "family": "metal films on conducting carbides and nitrides", "design": {"metal": "W(110)", "substrate": "epsilon-TaN(10-11)"}, "interface": "W(110) on TaN(10−11) (ε-TaN structure)", "metal_structure": "bcc", "model": "A clean film on a clean face, at 0 K. It is strained to a common cell with at least six of its atoms to a layer, and never to a smaller one or a multiple of that, even where the two lattices match, so it usually meets the face at many different sites. The work of adhesion is the work to part them, or twice the metal's surface energy if that is less. The contact angle follows from it by the Young–Dupré equation.", "method": "r²SCAN+rVV10 with PAW at 450 eV, in the DFT code. The learned potential PET-MAD searched for the face's reconstruction and the film's placing, and DFT relaxed the lowest that it found, with the ceramic's lower half held and the film's outer layers rigid. There is no dipole correction. Each material's crystal and surface energy, and an insulator's band edges, were calculated once beforehand, and aren't among this design's timed runs.", "check_against_measurements": {"summary": "The work of adhesion was compared with published wetting, mostly read at second hand (Samsonov 1980, Xiao 1996, Nicholas 1998, Frage 2002, and others). Nearly all is of liquid drops, whose works were divided by 0.78, the median ratio of the liquids' measured tensions to the calculated surface energies. Only six pairs on these crystals were scored, too few for a verdict. Changes between Ag, Cu, Co and Ni on TiN were 0.89 J/m² off, against 1.68 for predicting none. The one change of substrate was 2.7 J/m² off, against a single doubtful angle for Co on ZrN, so the least change is supported only for a change of metal. On TiN and TiC, Ag, Cu, Co and Sn came out 0.5 to 1.2 J/m² too high. Pairs that reacted in the laboratory or were disputed were left out, though some are allowed here, such as Co on TiC. The angle was not scored, and the height is unchecked. Those six are all on the rock salt structure. Two that were found later, Cu on Mo₂C and Ag on Ti₂SnC, were missed by 0.1 and 0.2 J/m². The second was calculated to wet fully, so its value is just twice silver's surface energy. The other structures are unchecked, as are films of Sb, Bi and compounds.", "properties": {"work of adhesion": {"bar": "missed, with an error in a change of 1.30 J/m² where at most 0.45 was allowed, on 4 independent changes where 8 were needed", "least_change_taken_as_resolved": "1.5 J/m²"}}}, "caution": "Some of these results are doubtful; see the notes after them.", "work_of_adhesion_J_per_m2": 4.2, "work_to_part_J_per_m2": 4.2, "work_to_part_before_sides_relax_J_per_m2": 5.01, "work_to_part_by_PET_MAD_J_per_m2": 3.54, "given_back_as_sides_relax_J_per_m2": {"film": 0.3, "ceramic": 0.5}, "contact_angle_degrees": 86, "metal_surface_energy_J_per_m2": 3.91, "ceramic_surface_energy_mean_of_both_faces_J_per_m2": 2.94, "first_layer_above_highest_ceramic_atom_angstrom": 1.48, "first_layer_to_nearest_ceramic_atom": {"W–N": {"least_angstrom": 1.95, "mean_angstrom": 2.6, "film_atoms": 12, "film_atoms_near_the_least": 6, "near_means_within_angstrom": 0.35}, "W–Ta": {"least_angstrom": 2.55, "mean_angstrom": 2.84, "film_atoms": 12, "film_atoms_near_the_least": 8, "near_means_within_angstrom": 0.35}}, "in_the_top_angstrom_of_a_cell_of_the_bare_face": "2 N and 2 Ta", "area_angstrom2": 83.3, "film_principal_strains": [-0.0015, -0.0163], "angle_as_laid_between_film_shortest_in_plane_bond_and_face_shortest_repeat_degrees": 29.4, "k_mesh": [5, 2, 1], "crystals": ["TaN is indexed in P-62m, with a = 5.189 Å, c = 2.904 Å, as DFT relaxed it. It started from the Crystallography Open Database's entry 2106407, which PET-MAD relaxed first."], "structure_relaxed_by_PET_MAD": {"cell_angstrom": [[-2.264, 4.669, 0.0], [-15.575, -4.669, 0.0], [0.0, 0.0, 28.617]], "elements": ["N", "N", "N", "Ta", "Ta", "Ta", "Ta", "Ta", "Ta", "N", "N", "N", "Ta", "Ta", "Ta", "N", "N", "N", "N", "N", "N", "Ta", "Ta", "Ta", "Ta", "Ta", "Ta", "N", "N", "N", "Ta", "Ta", "Ta", "N", "N", "N", "N", "N", "N", "Ta", "Ta", "Ta", "Ta", "Ta", "Ta", "N", "N", "N", "Ta", "Ta", "Ta", "N", "N", "N", "N", "N", "N", "Ta", "Ta", "Ta", "Ta", "Ta", "Ta", "N", "N", "N", "Ta", "Ta", "Ta", "N", "N", "N", "W", "W", "W", "W", "W", "W", "W", "W", "W", "W", "W", "W", "W", "W", "W", "W", "W", "W", "W", "W", "W", "W", "W", "W", "W", "W", "W", "W", "W", "W", "W", "W", "W", "W", "W", "W", "W", "W", "W", "W", "W", "W", "W", "W", "W", "W", "W", "W"], "positions_angstrom": [[-6.091, 1.719, 5.5], [-12.038, 1.719, 5.5], [-15.72, -2.95, 5.5], [-2.03, 1.857, 6.058], [-7.976, 1.857, 6.058], [-11.659, -2.812, 6.058], [-5.187, 3.248, 6.386], [-8.869, -1.421, 6.386], [-14.816, -1.421, 6.386], [-3.667, 0.445, 6.328], [-9.614, 0.445, 6.328], [-15.56, 0.445, 6.328], [-5.731, 0.069, 6.712], [-11.678, 0.069, 6.712], [-15.36, -4.6, 6.712], [-3.363, 3.021, 7.314], [-7.045, -1.648, 7.314], [-12.992, -1.648, 7.314], [-1.449, 1.048, 7.854], [-7.396, 1.048, 7.854], [-13.342, 1.048, 7.854], [-3.547, 1.164, 8.384], [-9.494, 1.164, 8.384], [-13.176, -3.505, 8.384], [-6.516, 2.621, 8.793], [-10.199, -2.048, 8.793], [-16.145, -2.048, 8.793], [-5.149, -0.227, 8.791], [-11.096, -0.227, 8.791], [-17.042, -0.227, 8.791], [-3.542, 4.046, 9.193], [-7.224, -0.623, 9.193], [-13.171, -0.623, 9.193], [-4.741, 2.336, 9.752], [-8.424, -2.334, 9.752], [-14.37, -2.334, 9.752], [-2.866, 0.385, 10.304], [-8.812, 0.394, 10.292], [-14.762, 0.352, 10.291], [-4.971, 0.5, 10.857], [-10.91, 0.481, 10.842], [-14.587, -4.22, 10.848], [-1.979, 1.917, 11.288], [-7.942, 1.942, 11.278], [-11.61, -2.77, 11.233], [-2.874, 3.723, 11.269], [-6.56, -0.91, 11.249], [-12.482, -0.957, 11.242], [-4.969, 3.396, 11.667], [-8.658, -1.286, 11.635], [-14.582, -1.348, 11.637], [-6.166, 1.69, 12.196], [-12.114, 1.647, 12.155], [-15.777, -3.072, 12.198], [-4.299, -0.212, 12.75], [-10.221, -0.238, 12.761], [-16.181, -0.355, 12.748], [-2.692, 4.402, 13.356], [-6.447, -0.184, 13.323], [-12.344, -0.277, 13.287], [-3.371, 1.315, 13.824], [-9.352, 1.332, 13.81], [-13.068, -3.504, 13.836], [-4.346, 3.126, 13.736], [-8.011, -1.587, 13.62], [-13.876, -1.678, 13.617], [-6.461, 2.766, 14.026], [-10.088, -1.962, 14.056], [-15.918, -2.032, 14.081], [-1.501, 0.953, 14.764], [-7.468, 0.96, 14.84], [-13.436, 0.996, 14.368], [-11.071, 2.363, 16.5], [-8.92, 0.766, 16.452], [-8.858, 3.896, 16.27], [-13.362, 0.909, 16.328], [-13.364, 3.979, 16.389], [-17.8, 0.843, 16.343], [-15.639, -0.641, 16.427], [-15.681, 2.532, 16.383], [-19.995, -0.857, 15.862], [-17.804, -2.357, 16.34], [-22.237, -2.462, 16.537], [-22.267, 0.673, 16.34], [-11.15, 3.922, 18.675], [-8.899, 2.363, 18.669], [-6.66, 0.775, 18.674], [-13.386, 2.403, 18.646], [-11.147, 0.824, 18.657], [-17.859, 2.386, 18.627], [-15.597, 0.861, 18.612], [-13.369, -0.719, 18.627], [-20.053, 0.802, 18.592], [-17.838, -0.727, 18.603], [-22.246, -0.753, 18.627], [-20.003, -2.295, 18.575], [-11.147, 2.374, 20.882], [-8.905, 0.818, 20.882], [-8.928, 3.931, 20.882], [-13.365, 0.818, 20.882], [-13.388, 3.931, 20.882], [-17.825, 0.818, 20.882], [-15.584, -0.738, 20.882], [-15.606, 2.374, 20.882], [-20.044, -0.738, 20.882], [-17.802, -2.295, 20.882], [-22.262, -2.295, 20.882], [-22.285, 0.818, 20.882], [-11.158, 3.931, 23.117], [-8.917, 2.374, 23.117], [-6.675, 0.818, 23.117], [-13.376, 2.374, 23.117], [-11.135, 0.818, 23.117], [-17.836, 2.374, 23.117], [-15.595, 0.818, 23.117], [-13.354, -0.738, 23.117], [-20.055, 0.818, 23.117], [-17.814, -0.738, 23.117], [-22.274, -0.738, 23.117], [-20.032, -2.295, 23.117]]}, "structure_relaxed_by_DFT": {"cell_angstrom": [[-2.264, 4.669, 0.0], [-15.575, -4.669, 0.0], [0.0, 0.0, 28.617]], "elements": ["N", "N", "N", "Ta", "Ta", "Ta", "Ta", "Ta", "Ta", "N", "N", "N", "Ta", "Ta", "Ta", "N", "N", "N", "N", "N", "N", "Ta", "Ta", "Ta", "Ta", "Ta", "Ta", "N", "N", "N", "Ta", "Ta", "Ta", "N", "N", "N", "N", "N", "N", "Ta", "Ta", "Ta", "Ta", "Ta", "Ta", "N", "N", "N", "Ta", "Ta", "Ta", "N", "N", "N", "N", "N", "N", "Ta", "Ta", "Ta", "Ta", "Ta", "Ta", "N", "N", "N", "Ta", "Ta", "Ta", "N", "N", "N", "W", "W", "W", "W", "W", "W", "W", "W", "W", "W", "W", "W", "W", "W", "W", "W", "W", "W", "W", "W", "W", "W", "W", "W", "W", "W", "W", "W", "W", "W", "W", "W", "W", "W", "W", "W", "W", "W", "W", "W", "W", "W", "W", "W", "W", "W", "W", "W"], "positions_angstrom": [[-6.091, 1.719, 5.5], [-12.038, 1.719, 5.5], [-15.72, -2.95, 5.5], [-2.03, 1.857, 6.058], [-7.976, 1.857, 6.058], [-11.659, -2.812, 6.058], [-5.187, 3.248, 6.386], [-8.869, -1.421, 6.386], [-14.816, -1.421, 6.386], [-3.667, 0.445, 6.328], [-9.614, 0.445, 6.328], [-15.56, 0.445, 6.328], [-5.731, 0.069, 6.712], [-11.678, 0.069, 6.712], [-15.36, -4.6, 6.712], [-3.363, 3.021, 7.314], [-7.045, -1.648, 7.314], [-12.992, -1.648, 7.314], [-1.449, 1.048, 7.854], [-7.396, 1.048, 7.854], [-13.342, 1.048, 7.854], [-3.547, 1.164, 8.384], [-9.494, 1.164, 8.384], [-13.176, -3.505, 8.384], [-6.516, 2.621, 8.793], [-10.199, -2.048, 8.793], [-16.145, -2.048, 8.793], [-5.149, -0.227, 8.791], [-11.096, -0.227, 8.791], [-17.042, -0.227, 8.791], [-3.542, 4.046, 9.193], [-7.224, -0.623, 9.193], [-13.171, -0.623, 9.193], [-4.741, 2.336, 9.752], [-8.424, -2.334, 9.752], [-14.37, -2.334, 9.752], [-2.872, 0.375, 10.285], [-8.819, 0.381, 10.28], [-14.769, 0.336, 10.277], [-4.972, 0.496, 10.835], [-10.914, 0.48, 10.823], [-14.585, -4.221, 10.836], [-1.979, 1.916, 11.257], [-7.943, 1.94, 11.251], [-11.611, -2.775, 11.209], [-2.882, 3.735, 11.249], [-6.569, -0.904, 11.235], [-12.498, -0.95, 11.221], [-4.973, 3.394, 11.644], [-8.658, -1.288, 11.63], [-14.579, -1.352, 11.645], [-6.161, 1.677, 12.18], [-12.103, 1.639, 12.137], [-15.768, -3.083, 12.189], [-4.312, -0.233, 12.719], [-10.223, -0.243, 12.704], [-16.197, -0.385, 12.714], [-2.715, 4.396, 13.34], [-6.442, -0.169, 13.308], [-12.352, -0.281, 13.258], [-3.386, 1.314, 13.753], [-9.376, 1.324, 13.752], [-13.051, -3.536, 13.756], [-4.345, 3.127, 13.705], [-8.015, -1.569, 13.612], [-13.858, -1.692, 13.671], [-6.434, 2.761, 13.993], [-10.126, -1.948, 14.007], [-15.937, -2.034, 14.054], [-1.535, 0.964, 14.739], [-7.488, 0.964, 14.8], [-13.424, 1.003, 14.317], [-11.107, 2.376, 16.407], [-8.956, 0.779, 16.386], [-8.905, 3.909, 16.202], [-13.422, 0.927, 16.264], [-13.399, 4.019, 16.293], [-17.832, 0.887, 16.289], [-15.671, -0.581, 16.336], [-15.709, 2.591, 16.23], [-20.078, -0.768, 15.96], [-17.865, -2.261, 16.257], [-22.297, -2.412, 16.477], [-22.339, 0.722, 16.216], [-11.179, 3.946, 18.569], [-8.93, 2.385, 18.572], [-6.694, 0.793, 18.57], [-13.432, 2.434, 18.538], [-11.186, 0.852, 18.547], [-17.898, 2.423, 18.512], [-15.636, 0.898, 18.516], [-13.413, -0.688, 18.522], [-20.103, 0.836, 18.48], [-17.88, -0.683, 18.504], [-22.284, -0.714, 18.523], [-20.056, -2.262, 18.473], [-11.185, 2.409, 20.78], [-8.944, 0.853, 20.78], [-8.967, 3.966, 20.78], [-13.404, 0.853, 20.78], [-13.427, 3.966, 20.78], [-17.864, 0.853, 20.78], [-15.622, -0.703, 20.78], [-15.645, 2.409, 20.78], [-20.082, -0.703, 20.78], [-17.841, -2.26, 20.78], [-22.301, -2.26, 20.78], [-22.324, 0.853, 20.78], [-11.197, 3.966, 23.015], [-8.955, 2.409, 23.015], [-6.714, 0.853, 23.015], [-13.415, 2.409, 23.015], [-11.174, 0.853, 23.015], [-17.875, 2.409, 23.015], [-15.634, 0.853, 23.015], [-13.392, -0.703, 23.015], [-20.094, 0.853, 23.015], [-17.852, -0.703, 23.015], [-22.312, -0.703, 23.015], [-20.071, -2.26, 23.015]]}, "notes_on_the_results": {"warnings": ["The ceramic's top, from which the height is taken, is at its highest N, and 0.27 Å above the bare face's. Of the atoms in its outer 1 Å, 2 of 6 N have risen by 0.21 to 0.27 Å, 3 of 6 Ta have risen by 0.11 Å and 1 of 6 N has sunk by 0.21 Å. The rest have kept their heights within 0.1 Å."]}, "run_times": ["search of a film's placings with PET-MAD (120 atoms): 93 s on 16 vCPUs (AMD EPYC).", "r²SCAN+rVV10 relaxation of a slab, 5 runs (48 to 120 atoms): 35 to 731 s each on 16 vCPUs (AMD EPYC, Intel Xeon)."]}